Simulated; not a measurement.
{"fragment": "RhI2", "formula": "RhI2", "face": "MnP-type RhSi(011)", "about": "Part of a network of reactions for the thermal atomic layer deposition of RhSi on itself. The slab was cut from the crystal at rev-vdW-DF2's lattice (a = 5.570, b = 3.107, c = 6.393 Å), and is 7.0 Å thick, with its lowest 50% of atoms held and Si outermost. In rev-vdW-DF2 it had the lowest surface energy of 38 endings of 9 low-index faces that aren't polar, each in its smallest cell, at chemical potentials midway between those of the film's equilibria with its two neighbouring solids. In rev-vdW-DF2's tests of this slab with Cl, CO and an adatom, a finer k-mesh than the energies' moved an energy of adsorption by up to 0.02 eV (1.2%), and more held layers by 0.05 eV (3.8%), where the percentages are of those energies' mean size. The film is taken to be this form of the crystal, though it may grow in another, or be amorphous.", "method": "Plane-wave PAW DFT. rev-vdW-DF2 made the structures and vibrations, from starts that learned potentials proposed, and r²SCAN+rVV10, optB88-vdW and RPBE are single points on those structures. optB88-vdW is close kin to rev-vdW-DF2, so their agreement shows little, and RPBE has no dispersion, so it binds large fragments too weakly. A star marks what is adsorbed. Each fragment is alone in its cell on a clean face, where a film that grows is crowded and rough. Energies are electronic, with no zero-point energy unless they say so. The slab is Rh48Si48, with its lowest 48 atoms held, in a cell of 1.58 nm² by 22.5 Å, with a dipole correction. Its k-mesh is 2×2 shifted for structures and 2×2 shifted for energies, which are extrapolated from a Gaussian smearing of 0.2 eV. Each energy had a search for lower electronic states. rev-vdW-DF2's also tested for a magnet, and the other methods have spin only where it found one. Free molecules and solids were relaxed in rev-vdW-DF2 too, in cells and meshes of their own, and each method has one cutoff for them and the slab. Atoms count as bonded within 1.22 times the sum of their covalent radii plus 0.1 Å, and hollows of different stacking aren't told apart. Wavenumbers are with the slab held still, so by the reduced mass the stretch of a bond to one of its atoms is too low, by up to about half where that atom is much the lighter.", "search": "The learned potential PET-MAD relaxed 112 starts, which were made by docking it at random sites. It then tried 64 changes to the lowest. Another learned potential relaxed 144 more starts. DFT relaxed 5 of the proposed structures.", "known_errors": ["Against 9 binding energies of H, O and small molecules on Ru, Rh and Ir, derived from measurements, the mean absolute error was 0.33 eV (29% of the mean size) in rev-vdW-DF2, 0.49 (43%) in r²SCAN+rVV10, 0.33 (29%) in optB88-vdW and 0.29 (25%) in RPBE. In rev-vdW-DF2, all of them were too strong. RPBE's error is mostly that of NH₃ and two alkanes, which it binds too weakly or not at all. In rev-vdW-DF2, 7 differences between them of over 0.2 eV (0.61 on average) were 25% off, and 100% had the right sign. So rev-vdW-DF2 missed our pass mark (0.2 eV and 25%, with differences under 50% off and 85% right in sign). Trends between faces are barely tested. No measured case had a halogen, a precursor or a large ligand, or was on Mo or a compound.", "In all 26 whole reactions that were checked against tabulated enthalpies (of metal halides, carbonyls and RuO₄), all four methods put the way from the gaseous precursor to the film too far uphill, by a mean 1.6 to 1.9 eV a molecule (47% to 57% of the mean size). Their spread doesn't show this error, and how it's shared among the steps is unknown.", "A random 75 early fragments were searched again, about three times as hard and from another seed. In rev-vdW-DF2 that found a state over 0.1 eV lower (3% of a mean formation energy) in 6 of them, by at most 0.8 eV. The larger ones among them had had about 50 to 65 starts on PET-MAD, where later ones have 112."], "first_starts_that_became_something_else_on_PET-MAD": {"RhI* + I*": 3}, "formation_energy_eV": {"reaction": "Rh(solid) + 2 HI(g) → RhI2* + H2(g)", "rev-vdW-DF2": -3.06, "r²SCAN+rVV10": -3.25, "optB88-vdW": -3.15, "RPBE": -2.08, "range": "1.17 eV, 41% of their mean size (0.19 eV without RPBE)", "signs": "agree"}, "in_rev-vdW-DF2": {"bonded": "Rh to 4 Rh and 2 Si; I to 1 Rh (×2)", "bonds_to_the_slab_Å": {"Rh1–Si(s)": [2.22, 2.39], "Rh1–Rh(s)": [2.7, 2.8, 2.88, 2.98], "I2–Rh(s)": [2.94], "I3–Rh(s)": [2.84]}, "own_bonds_Å": {"Rh1–I2": 2.62, "Rh1–I3": 2.64}, "bader_charge_e": -0.92, "bader_charges_e": {"Rh1": -0.54, "I2": -0.21, "I3": -0.18}, "work_function_eV": {"clean": 4.84, "with_it": 5.02}, "d_band_centre_of_the_bonded_atoms_when_clean_eV": -2.06, "largest_move_of_a_slab_atom_Å": 0.32, "wavenumbers_cm-1": "25 34 54 64 91 111 154 192 229", "poses_and_their_eV_above_it_on_the_structures_mesh": [["Rh to 4 Rh and 2 Si; I to 1 Rh (×2)", 0.0], ["Rh to 2 Rh and 2 Si; I to 1 Rh (×2)", 0.29], ["Rh to 4 Rh and 2 Si; I to 1 Si (×2)", 0.43]], "structure_Å": "Rh1 0.00 0.00 0.94; I2 0.28 2.19 2.34; I3 -1.35 -1.92 2.15; Si(s) -0.14 0.12 -1.45; Rh(s) -2.45 -0.18 -0.75; Rh(s) 1.94 1.25 -0.79; Rh(s) -0.72 2.34 -0.42; Rh(s) -0.46 -2.21 -0.53; Si(s) 1.82 -1.09 0.26"}, "run_times": ["a search for a fragment's poses with the learned potential PET-MAD (99 atoms): 462 s on 16 vCPUs (Intel Xeon).", "relaxations with a learned potential, and not DFT (99 atoms): 12 s on one shared H100.", "rev-vdW-DF2 relaxation of a slab, 6 runs (96 to 99 atoms): 34 to 331 s each on 16 vCPUs (AMD EPYC, Intel Xeon).", "rev-vdW-DF2 single point on a slab, with a search for lower electronic states, 3 runs (96 to 99 atoms): 20 to 257 s each on 16 vCPUs (AMD EPYC).", "r²SCAN+rVV10 single point on a slab, with a search for lower electronic states, 2 runs (96 to 99 atoms): 98 to 146 s each on 16 vCPUs (AMD EPYC).", "optB88-vdW single point on a slab, with a search for lower electronic states, 2 runs (96 to 99 atoms): 34 to 113 s each on 16 vCPUs (AMD EPYC, Intel Xeon).", "RPBE single point on a slab, with a search for lower electronic states, 2 runs (96 to 99 atoms): 19 to 25 s each on 16 vCPUs (AMD EPYC).", "rev-vdW-DF2 force constants of an adsorbate by finite differences in the DFT code (99 atoms): 481 s on 16 vCPUs (Intel Xeon)."]}